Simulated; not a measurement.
{"formula": "Cu3Ag", "space_group": "C2/m", "property": "plasma frequency and Fermi velocity", "method": {"name": "r²SCAN", "program": "The DFT code and BoltzTraP2 26.3.1", "known_error": "In our tests on 28 metals, its plasma frequencies missed the measured ones by 13% in the median and were mostly too high, most of all in the magnets Fe and FeSn, at 1.7 and 2.6 times the measured."}, "notes": ["BoltzTraP2 interpolated the bands from 3946 irreducible k-points. The sums over the Fermi surface are at 300 K, without spin–orbit coupling. The plasma frequency is Drude's, unscreened. All electrons are taken to have one mean free path λ, which isn't calculated. Correlations that make electrons heavier are left out."], "caution": "The crystal's structure or ground state is in some doubt; see the notes after the results.", "values": {"plasma_frequency_eV": 8.33, "rms_fermi_velocity_1e5_m_per_s": 11.2, "resistivity_times_mean_free_path_1e-16_ohm_m2": 8.13, "lowest_plasma_frequency_eV": 8.17, "highest_plasma_frequency_eV": 8.41, "resistivity_times_mean_free_path_along_best_axis_1e-16_ohm_m2": 7.77, "resistivity_times_mean_free_path_along_worst_axis_1e-16_ohm_m2": 8.58}, "structure": {"cell": {"a": 11.142, "b": 2.686, "c": 8.816, "beta": 127.95}, "sites": [["Cu", "2a", 0, 0, 0], ["Cu", "2d", 0, 0.5, 0.5], ["Cu", "4i", 0.134, 0, 0.3897], ["Cu", "4i", 0.2572, 0, 0.7423], ["Ag", "4i", 0.3832, 0, 0.1379]], "relaxed_in": "r²SCAN", "starting_structure": "a calculated one from the Open Quantum Materials Database"}, "ground_state": {"method": "r²SCAN", "program": "dft", "energy_above_hull_meV_per_atom": 100, "magnetic_order": "none"}, "notes_on_the_results": {"notes": ["The plasma frequency is 8.41 eV along b, 8.40 at 8° from [101] and 8.17 at 8° from [10−1], with a root mean square of 8.33. On their own k-mesh, these sums have 0.28 states per eV and atom at the Fermi level.", "The resistivity times λ is 7.77 × 10⁻¹⁶ Ω m² along b, 8.08 at 17° from [101] and 8.58 along [10−1], with a harmonic mean of 8.13.", "The remaining notes are on the crystal's structure and ground state.", "Another structure of this formula, one from OQMD in space group P4/nmm, lies 42 meV per atom below the crystal."]}, "run_times": {"this_property": ["r²SCAN single point with band energies, 12 runs (8 atoms, 450 k-points): from 11 s (bands at 789 k-points) to 30 s (bands at 764 k-points) on 16 vCPUs, summing to 3.7 min.", "BoltzTraP2, band interpolation and Boltzmann transport, 3 runs (8 atoms, 6 bands): from 10 s (514 irreducible k-points) to 19 s (1,528 irreducible k-points) on 4 vCPUs (AMD EPYC), summing to 41 s.", "BoltzTraP2, band interpolation and Boltzmann transport (8 atoms, 6 bands, 3,946 irreducible k-points): 46 s on 32 vCPUs (Intel Xeon).", "Together these used 87 vCPU-minutes."]}}